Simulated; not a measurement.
{"material": "amorphous SiO₂/largely crystalline HfO₂ with an oxide layer of Sn, at 10.9×10¹⁴ cations/cm²", "family": "thinner and thicker dipole layers between amorphous silica and largely crystalline hafnia", "design": {"dopant": "Sn", "codopant": null, "share": 50, "cations": 12}, "added_cations_1e14_per_cm2": {"Sn": 10.88}, "method": "Learned potentials made this structure. NEP89 quenched the two films, and PET-MAD relaxed them, and then, with every mass set to 25 u, melted the middle of the stack at 5000 K, held it at 3200 K for 4.5 ps, cooled it to 1400 K in 9 ps and then to 100 K, and relaxed it. r²SCAN at 500 eV (PAW, Γ point, dipole correction) then relaxed it for up to 12 steps, towards 0.12 eV/Å. Atoms tagged 0 stayed where the potentials put them, and those tagged 2 moved as one body. The undoped stacks' and crystalline oxides' values were calculated beforehand in the DFT code, with the same PAW files. A threshold shift is the vacuum step of a blank, which is the same stack with a layer of HfO₂, less this stack's. The blank's layer has as many cations as this one. What HSE06 adds to the blank is taken from a blank with eight. No cell was tested for whether bonds still join the silica to the hafnia.", "check_against_measurements": "At this dose the method failed its check. With La, Al and Y, mean shifts from the blank were 0.37 V off, where predicting no shift gives 0.29, though the three came out in the measured order. From the stack with no layer, which wasn't the check's zero, they were 0.20 V off. The measured values were interpolated or scaled from other doses, and the other elements and quantities are unchecked at this one. No measured shift was compared for Sn.", "limits": "There is no silicon channel, gate metal or fixed charge, and the layer was put at the interface by hand. The potentials have no explicit long-range electrostatics. PET-MAD's energies favour large dipoles more than r²SCAN's do, so it probably exaggerates differences between layers. The slab's free faces can set its gap. The melt's height is fixed by an assumed volume for each oxide, which the added thickness mostly repeats.", "note": "This is one small glass. Its step scatters from glass to glass by 0.6 to 1.2 V, depending on the layer, so only the mean of many is a prediction. A state's shares are as the DFT code divides it among the atoms, and another division would give other shares.", "zero_of_the_shifts": "The blank only adds HfO₂ to HfO₂, which should shift nothing, yet its vacuum step lies 0.41 ± 0.05 V from that of the stack with no layer, for an unknown cause. So the zero of these shifts is unsure by about that much, and those from the blank were mostly more negative than the measured ones.", "threshold_shift_of_all_cells_V": {"mean": 0.073, "standard_error": 0.07, "cells": 122, "mean_from_the_stack_with_no_layer": 0.473}, "r2SCAN": {"vacuum_step_hafnia_less_silica_eV": -1.593, "slab_gap_eV": 2.521, "highest_filled_state_shares": {"O": 0.97, "Si": 0.0, "Hf": 0.0, "Sn": 0.03}, "lowest_empty_state_shares": {"O": 0.6, "Si": 0.01, "Hf": 0.04, "Sn": 0.35}, "threshold_shift_V": -0.686, "largest_force_left_eV_per_angstrom": 0.091, "dopants": {"Sn": {"effective_coordination_number": 4.74, "oxygen_bond_angstrom": 2.023, "share_of_its_oxygens_on_Si": 0.33, "share_of_its_oxygens_on_Hf": 0.41}}, "Si_O_Si_bridges": 40, "oxygens_on_one_Si": 15, "O_O_bonds": 0}, "structure_from_the_learned_potentials": {"cell_angstrom": [10.5, 10.5, 31.0], "elements": "O O O Si O O Si O O Si Si Si O O Si Si O Si O Si O Si Si Si O O Si O Si O O O Si Si O O Si O O Si O O Si O O O O O O O O O O Si O Si Si O O Si O O O O O O O O Si O O O O Hf Hf O O O O O O O O Hf Hf O O Hf O O O Hf O O O O Hf Hf O O O O Hf O Hf O O O Hf O Hf Hf O O O O O Hf Hf Hf O O O Hf Hf O O Hf O Hf O O O Hf O Hf O O O O Hf O Hf O Sn O O Sn O Sn Sn O O O O Sn O O Sn O Sn Sn Sn O O O Sn O Sn O O O O Sn O O O O O O", "tags": "011011110011110001000010000011011101011110111101000011001110011110001010212112212221211212111111112222111222212212111221122122111222221121122211111111111111111111111111111111111111", "positions_angstrom": [[9.99, 1.163, 5.469], [9.123, 9.462, 13.535], [4.114, 8.315, 13.199], [6.334, 0.602, 7.259], [10.05, 8.0, 9.407], [2.407, 6.382, 12.564], [5.029, 8.758, 14.446], [1.466, 0.024, 12.002], [8.33, 4.993, 7.962], [7.31, 4.896, 9.226], [0.243, 2.028, 9.362], [4.452, 8.758, 9.98], [7.917, 8.972, 10.452], [3.312, 1.693, 10.911], [10.016, 8.405, 7.85], [2.273, 7.023, 7.079], [2.165, 5.665, 6.181], [3.377, 0.59, 15.413], [5.89, 4.426, 8.545], [10.462, 2.546, 6.258], [2.137, 4.033, 8.25], [7.879, 7.685, 6.036], [1.562, 5.046, 12.151], [8.198, 4.75, 6.345], [9.816, 9.944, 7.349], [5.176, 10.099, 6.707], [4.969, 8.501, 6.929], [7.59, 0.715, 6.241], [5.487, 2.538, 13.908], [7.719, 6.375, 9.922], [8.616, 7.689, 7.473], [6.391, 5.748, 18.239], [3.677, 3.176, 11.489], [8.742, 7.599, 10.346], [2.608, 6.528, 8.604], [8.125, 3.165, 17.477], [9.007, 10.452, 6.024], [2.474, 3.708, 12.429], [3.739, 4.31, 10.27], [7.01, 10.278, 10.248], [5.016, 2.962, 12.4], [3.49, 7.952, 6.485], [3.912, 6.952, 12.346], [9.482, 7.406, 11.782], [7.567, 1.031, 11.06], [6.977, 1.853, 13.758], [8.546, 9.016, 5.272], [5.559, 7.384, 15.183], [6.987, 0.029, 8.624], [0.841, 7.789, 7.128], [8.214, 6.169, 5.502], [1.482, 3.083, 5.898], [4.172, 7.398, 10.807], [8.901, 7.816, 13.251], [6.249, 7.796, 6.191], [5.566, 3.624, 7.146], [2.53, 5.096, 9.442], [4.932, 5.777, 12.754], [1.29, 0.881, 9.54], [2.477, 4.132, 6.666], [10.492, 2.224, 7.841], [4.636, 3.773, 17.387], [5.51, 9.787, 10.65], [3.079, 9.648, 9.984], [8.007, 4.391, 13.125], [5.664, 2.043, 7.459], [4.088, 3.887, 6.518], [4.992, 8.235, 8.518], [2.346, 0.392, 10.718], [6.736, 4.058, 6.098], [1.337, 5.194, 10.521], [9.41, 3.754, 5.915], [3.499, 0.434, 23.714], [9.017, 0.425, 21.631], [2.086, 5.691, 24.199], [10.031, 9.496, 18.055], [2.6, 8.814, 19.034], [8.707, 2.192, 25.679], [8.709, 9.188, 25.68], [2.314, 5.674, 22.061], [0.971, 0.442, 23.914], [6.222, 3.943, 23.914], [0.649, 9.192, 25.726], [6.351, 5.526, 20.361], [10.003, 0.441, 25.306], [7.427, 0.536, 16.7], [4.046, 9.584, 15.463], [2.087, 9.191, 24.199], [4.904, 2.167, 21.916], [8.708, 5.693, 25.681], [10.11, 2.243, 21.796], [9.043, 3.991, 21.612], [7.596, 2.156, 22.111], [7.362, 7.344, 13.205], [7.646, 5.777, 21.967], [4.861, 9.264, 21.686], [3.868, 7.318, 21.512], [6.385, 2.209, 20.506], [8.75, 7.436, 23.721], [3.457, 9.189, 25.672], [8.751, 0.437, 23.723], [0.648, 2.192, 25.727], [0.296, 0.411, 13.595], [2.372, 9.151, 21.905], [1.167, 5.599, 20.24], [6.223, 0.444, 23.913], [3.498, 3.938, 23.716], [0.97, 3.941, 23.911], [4.75, 7.441, 25.301], [10.161, 5.713, 21.733], [7.339, 9.192, 24.207], [2.085, 2.192, 24.198], [7.592, 9.214, 22.056], [5.896, 2.192, 25.727], [4.921, 5.61, 21.925], [8.033, 7.891, 19.899], [7.644, 8.115, 16.928], [4.75, 0.44, 25.299], [10.003, 3.941, 25.305], [1.042, 2.209, 20.304], [2.309, 2.152, 22.068], [0.972, 7.44, 23.913], [6.224, 7.443, 23.916], [3.725, 3.928, 21.619], [4.75, 3.941, 25.3], [5.897, 5.691, 25.728], [5.531, 7.381, 20.275], [6.374, 9.276, 20.311], [5.46, 9.164, 18.315], [7.337, 2.192, 24.206], [3.456, 2.189, 25.669], [3.457, 5.692, 25.671], [0.65, 5.69, 25.725], [10.003, 7.44, 25.305], [5.167, 3.882, 20.098], [9.106, 7.483, 21.619], [3.5, 7.437, 23.714], [5.112, 0.587, 19.905], [0.226, 7.484, 19.977], [8.748, 3.94, 23.723], [7.338, 5.692, 24.208], [5.897, 9.194, 25.727], [3.73, 0.497, 21.626], [10.141, 9.177, 21.861], [6.488, 5.713, 13.916], [2.567, 0.768, 19.933], [10.388, 3.946, 19.946], [9.104, 7.742, 18.161], [4.414, 1.588, 14.644], [3.767, 10.29, 18.449], [7.758, 0.23, 14.731], [7.491, 3.797, 10.373], [1.929, 0.628, 14.727], [9.683, 0.63, 15.396], [9.328, 5.83, 18.339], [5.799, 7.469, 17.231], [9.975, 2.75, 10.468], [0.066, 2.112, 18.153], [6.538, 4.184, 16.839], [10.424, 4.068, 15.789], [9.286, 0.771, 17.375], [10.026, 4.077, 17.714], [8.337, 2.737, 11.808], [6.24, 9.723, 14.052], [7.668, 0.526, 20.077], [1.414, 5.114, 18.12], [1.111, 9.287, 20.261], [2.44, 3.766, 20.071], [9.489, 5.032, 14.407], [5.693, 3.907, 14.817], [3.116, 6.287, 19.852], [0.009, 0.431, 20.182], [0.19, 4.802, 12.872], [3.41, 5.176, 18.096], [3.952, 6.793, 17.167], [9.701, 7.012, 14.412], [3.294, 0.977, 16.999], [7.653, 3.846, 20.18], [7.626, 5.415, 15.595], [9.681, 1.852, 12.988]]}, "structure_after_r2SCAN": {"cell_angstrom": [10.5, 10.5, 31.0], "elements": "O O O Si O O Si O O Si Si Si O O Si Si O Si O Si O Si Si Si O O Si O Si O O O Si Si O O Si O O Si O O Si O O O O O O O O O O Si O Si Si O O Si O O O O O O O O Si O O O O Hf Hf O O O O O O O O Hf Hf O O Hf O O O Hf O O O O Hf Hf O O O O Hf O Hf O O O Hf O Hf Hf O O O O O Hf Hf Hf O O O Hf Hf O O Hf O Hf O O O Hf O Hf O O O O Hf O Hf O Sn O O Sn O Sn Sn O O O O Sn O O Sn O Sn Sn Sn O O O Sn O Sn O O O O Sn O O O O O O", "tags": "011011110011110001000010000011011101011110111101000011001110011110001010212112212221211212111111112222111222212212111221122122111222221121122211111111111111111111111111111111111111", "positions_angstrom": [[9.99, 1.163, 5.469], [9.033, 9.399, 13.462], [4.002, 8.309, 13.114], [6.334, 0.602, 7.259], [10.051, 7.997, 9.406], [2.313, 6.372, 12.523], [4.915, 8.737, 14.365], [1.37, -0.012, 11.948], [8.33, 4.993, 7.962], [7.31, 4.896, 9.226], [0.213, 1.935, 9.346], [4.436, 8.722, 9.976], [7.94, 8.975, 10.451], [3.23, 1.674, 10.894], [10.016, 8.405, 7.85], [2.273, 7.023, 7.079], [2.165, 5.665, 6.181], [3.27, 0.567, 15.321], [5.89, 4.426, 8.545], [10.462, 2.546, 6.258], [2.137, 4.033, 8.25], [7.879, 7.685, 6.036], [1.493, 5.023, 12.107], [8.198, 4.75, 6.345], [9.816, 9.944, 7.349], [5.176, 10.099, 6.707], [4.969, 8.501, 6.929], [7.59, 0.715, 6.241], [5.399, 2.493, 13.842], [7.692, 6.377, 9.916], [8.616, 7.689, 7.473], [6.199, 5.657, 18.134], [3.614, 3.16, 11.453], [8.735, 7.585, 10.326], [2.608, 6.528, 8.604], [7.922, 3.06, 17.334], [9.007, 10.452, 6.024], [2.421, 3.7, 12.402], [3.708, 4.307, 10.261], [6.987, 10.248, 10.239], [4.971, 2.933, 12.332], [3.49, 7.952, 6.485], [3.82, 6.925, 12.296], [9.458, 7.349, 11.764], [7.482, 1.005, 11.084], [6.892, 1.823, 13.748], [8.546, 9.016, 5.272], [5.404, 7.344, 15.086], [6.987, 0.029, 8.624], [0.841, 7.789, 7.128], [8.214, 6.169, 5.502], [1.482, 3.083, 5.898], [4.136, 7.343, 10.763], [8.83, 7.758, 13.207], [6.249, 7.796, 6.191], [5.566, 3.624, 7.146], [2.507, 5.096, 9.427], [4.827, 5.746, 12.719], [1.268, 0.793, 9.478], [2.477, 4.132, 6.666], [10.492, 2.224, 7.841], [4.477, 3.632, 17.28], [5.504, 9.727, 10.657], [3.069, 9.614, 9.994], [7.901, 4.35, 13.064], [5.664, 2.043, 7.459], [4.088, 3.887, 6.518], [4.992, 8.235, 8.518], [2.298, 0.351, 10.691], [6.736, 4.058, 6.098], [1.289, 5.165, 10.481], [9.41, 3.754, 5.915], [3.117, 0.305, 23.549], [8.664, 0.305, 21.479], [1.704, 5.562, 24.034], [9.835, 9.307, 17.977], [2.261, 8.711, 18.794], [8.325, 2.063, 25.513], [8.327, 9.059, 25.515], [1.944, 5.552, 21.878], [0.589, 0.312, 23.748], [5.84, 3.813, 23.749], [0.267, 9.063, 25.56], [6.012, 5.418, 20.247], [9.621, 0.311, 25.141], [7.271, 0.397, 16.606], [3.932, 9.557, 15.388], [1.705, 9.061, 24.034], [4.543, 2.045, 21.741], [8.326, 5.563, 25.516], [9.75, 2.12, 21.658], [8.695, 3.865, 21.45], [7.225, 2.024, 21.944], [7.291, 7.289, 13.144], [7.298, 5.649, 21.827], [4.511, 9.146, 21.534], [3.501, 7.2, 21.351], [6.03, 2.091, 20.34], [8.368, 7.306, 23.556], [3.075, 9.059, 25.507], [8.369, 0.307, 23.558], [0.266, 2.062, 25.562], [0.193, 0.347, 13.539], [2.011, 9.014, 21.7], [0.814, 5.479, 20.017], [5.841, 0.314, 23.748], [3.116, 3.809, 23.551], [0.588, 3.812, 23.746], [4.368, 7.312, 25.136], [9.808, 5.581, 21.538], [6.957, 9.063, 24.041], [1.703, 2.063, 24.033], [7.235, 9.082, 21.898], [5.514, 2.062, 25.562], [4.56, 5.505, 21.788], [7.713, 7.739, 19.764], [7.409, 8.006, 16.848], [4.368, 0.311, 25.134], [9.621, 3.811, 25.14], [0.708, 2.083, 20.177], [1.951, 2.011, 21.916], [0.59, 7.311, 23.748], [5.842, 7.313, 23.75], [3.373, 3.82, 21.47], [4.368, 3.811, 25.135], [5.515, 5.561, 25.563], [5.176, 7.261, 20.12], [6.034, 9.142, 20.174], [5.156, 9.039, 18.169], [6.955, 2.063, 24.04], [3.074, 2.06, 25.504], [3.075, 5.563, 25.505], [0.268, 5.56, 25.56], [9.621, 7.311, 25.14], [4.815, 3.794, 19.956], [8.786, 7.365, 21.488], [3.118, 7.307, 23.549], [4.771, 0.452, 19.758], [-0.066, 7.38, 19.845], [8.366, 3.81, 23.558], [6.956, 5.562, 24.042], [5.515, 9.064, 25.562], [3.375, 0.371, 21.471], [9.793, 9.067, 21.693], [6.393, 5.677, 13.846], [2.221, 0.626, 19.768], [10.059, 3.787, 19.789], [8.845, 7.579, 18.066], [4.308, 1.542, 14.542], [3.469, 10.172, 18.299], [7.66, 0.175, 14.637], [7.517, 3.776, 10.339], [1.823, 0.592, 14.645], [9.578, 0.492, 15.367], [9.24, 5.697, 18.268], [5.553, 7.354, 17.123], [9.954, 2.608, 10.486], [-0.128, 1.966, 18.016], [6.36, 4.112, 16.731], [10.237, 3.916, 15.657], [9.107, 0.589, 17.316], [9.804, 3.912, 17.564], [8.289, 2.696, 11.775], [6.137, 9.678, 13.964], [7.328, 0.4, 19.919], [1.19, 4.91, 17.938], [0.777, 9.194, 20.031], [2.115, 3.62, 19.923], [9.382, 4.98, 14.316], [5.557, 3.867, 14.745], [2.785, 6.158, 19.673], [-0.348, 0.324, 20.03], [0.109, 4.765, 12.808], [3.182, 4.978, 17.974], [3.759, 6.553, 16.996], [9.602, 6.955, 14.392], [3.164, 0.962, 16.903], [7.304, 3.722, 20.023], [7.489, 5.365, 15.537], [9.57, 1.807, 13.012]]}, "run_times": ["melt and quench of 2 cells with the learned potential PET-MAD, 64 runs (180 atoms): 2,368 to 6,278 s each on 4 vCPUs (AMD EPYC, Intel Xeon).", "r²SCAN relaxation, 126 runs (180 atoms): 95 to 953 s each on 16 vCPUs (AMD EPYC, Intel Xeon).", "HSE06 single point, 4 runs (180 atoms): 495 to 912 s each on 16 vCPUs (AMD EPYC, Intel Xeon)."]}